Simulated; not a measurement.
{"formula": "C16H14MnN3O4", "space_group": "P-1", "property": "electric field gradients and quadrupole couplings", "method": {"name": "r²SCAN+rVV10", "program": "dft", "known_error": "In our tests on 74 crystals, 83 quadrupole couplings of various elements lay typically 10% from the measured ones, and within 25% four times in five, though small ones can be far off."}, "notes": ["The gradients are for atoms at rest. Vzz is the tensor's principal value of largest size. A coupling is the size of eQVzz/h, for the isotope's tabulated quadrupole moment Q (Stone, IAEA, INDC(NDS)-0833, 2021). A site's number counts its element's sites in the structure's order.", "Our tests had no ²H, and no ¹⁴N in a molecule. Where water or a CH₃, NH₃ or NH₄ group turns, a measured coupling is an average, and can be far smaller.", "The remaining notes are on the crystal's structure and ground state.", "In a crystal of molecules, the gap in r²SCAN+rVV10 was typically 35 to 45% narrower than by G₀W₀ in our tests."], "caution": "Some of these results are doubtful; see the notes after them.", "structure": {"cell": {"a": 7.115, "b": 8.969, "c": 12.779, "alpha": 107.67, "beta": 104.1, "gamma": 92.86}, "sites": [["N", "2i", 0.0128, 0.222, 0.1468], ["N", "2i", 0.1469, 0.4404, 0.3636], ["N", "2i", 0.1536, 0.6684, 0.4938], ["H", "2i", 0.0024, 0.6019, 0.1571], ["H", "2i", 0.0159, 0.7919, 0.3821], ["H", "2i", 0.0258, 0.6679, 0.9792], ["H", "2i", 0.15, 0.7472, 0.5719], ["H", "2i", 0.1834, 0.5291, 0.8367], ["H", "2i", 0.2066, 0.3817, 0.1225], ["H", "2i", 0.2241, 0.8656, 0.9929], ["H", "2i", 0.2674, 0.4764, 0.5419], ["H", "2i", 0.2592, 0.0786, 0.6385], ["H", "2i", 0.3753, 0.1381, 0.0474], ["H", "2i", 0.3692, 0.3884, 0.7137], ["H", "2i", 0.4048, 0.6841, 0.2661], ["H", "2i", 0.4574, 0.5392, 0.1513], ["H", "2i", 0.4806, 0.651, 0.0093], ["Mn", "2i", 0.1902, 0.2092, 0.2936], ["C", "2i", 0.0242, 0.501, 0.817], ["C", "2i", 0.0499, 0.3575, 0.1112], ["C", "2i", 0.0624, 0.5418, 0.3089], ["C", "2i", 0.0664, 0.6837, 0.3904], ["C", "2i", 0.1421, 0.8768, 0.912], ["C", "2i", 0.2001, 0.5215, 0.4747], ["C", "2i", 0.2063, 0.0063, 0.2283], ["C", "2i", 0.1844, 0.9796, 0.7583], ["C", "2i", 0.2198, 0.9982, 0.8766], ["C", "2i", 0.281, 0.0945, 0.7285], ["C", "2i", 0.3282, 0.1932, 0.4262], ["C", "2i", 0.3451, 0.1291, 0.9581], ["C", "2i", 0.4125, 0.2688, 0.2695], ["C", "2i", 0.3948, 0.229, 0.8105], ["C", "2i", 0.4271, 0.2457, 0.9265], ["C", "2i", 0.4806, 0.3555, 0.7752], ["O", "2i", 0.0676, 0.8593, 0.6787], ["O", "2i", 0.2122, 0.8735, 0.1877], ["O", "2i", 0.4197, 0.175, 0.5081], ["O", "2i", 0.4381, 0.6952, 0.7434]], "relaxed_in": "r²SCAN+rVV10", "starting_structure": "a measured one from the Crystallography Open Database"}, "values": {"sites": {"N1": {"Vzz_1e21_V_per_m2": -4.55, "asymmetry": 0.36, "isotope": "14N", "quadrupole_coupling_size_MHz": 2.25, "highest_NQR_line_MHz": 1.89}, "N2": {"Vzz_1e21_V_per_m2": -4.27, "asymmetry": 0.71, "isotope": "14N", "quadrupole_coupling_size_MHz": 2.11, "highest_NQR_line_MHz": 1.96}, "N3": {"Vzz_1e21_V_per_m2": -3.13, "asymmetry": 0.91, "isotope": "14N", "quadrupole_coupling_size_MHz": 1.55, "highest_NQR_line_MHz": 1.51}, "H1": {"Vzz_1e21_V_per_m2": 2.72, "asymmetry": 0.04, "isotope": "2H", "quadrupole_coupling_size_MHz": 0.188, "highest_NQR_line_MHz": 0.143}, "H2": {"Vzz_1e21_V_per_m2": 2.97, "asymmetry": 0.1, "isotope": "2H", "quadrupole_coupling_size_MHz": 0.205, "highest_NQR_line_MHz": 0.159}, "H3": {"Vzz_1e21_V_per_m2": 2.64, "asymmetry": 0.06, "isotope": "2H", "quadrupole_coupling_size_MHz": 0.183, "highest_NQR_line_MHz": 0.14}, "H4": {"Vzz_1e21_V_per_m2": 2.43, "asymmetry": 0.15, "isotope": "2H", "quadrupole_coupling_size_MHz": 0.168, "highest_NQR_line_MHz": 0.132}, "H5": {"Vzz_1e21_V_per_m2": 2.69, "asymmetry": 0.04, "isotope": "2H", "quadrupole_coupling_size_MHz": 0.186, "highest_NQR_line_MHz": 0.141}, "H6": {"Vzz_1e21_V_per_m2": 2.76, "asymmetry": 0.06, "isotope": "2H", "quadrupole_coupling_size_MHz": 0.19, "highest_NQR_line_MHz": 0.146}, "H7": {"Vzz_1e21_V_per_m2": 2.63, "asymmetry": 0.08, "isotope": "2H", "quadrupole_coupling_size_MHz": 0.182, "highest_NQR_line_MHz": 0.14}, "H8": {"Vzz_1e21_V_per_m2": 2.94, "asymmetry": 0.11, "isotope": "2H", "quadrupole_coupling_size_MHz": 0.203, "highest_NQR_line_MHz": 0.158}, "H9": {"Vzz_1e21_V_per_m2": 2.87, "asymmetry": 0.07, "isotope": "2H", "quadrupole_coupling_size_MHz": 0.198, "highest_NQR_line_MHz": 0.152}, "H10": {"Vzz_1e21_V_per_m2": 2.87, "asymmetry": 0.06, "isotope": "2H", "quadrupole_coupling_size_MHz": 0.198, "highest_NQR_line_MHz": 0.152}, "H11": {"Vzz_1e21_V_per_m2": 2.81, "asymmetry": 0.03, "isotope": "2H", "quadrupole_coupling_size_MHz": 0.194, "highest_NQR_line_MHz": 0.147}, "H12": {"Vzz_1e21_V_per_m2": 2.77, "asymmetry": 0.03, "isotope": "2H", "quadrupole_coupling_size_MHz": 0.192, "highest_NQR_line_MHz": 0.145}, "H13": {"Vzz_1e21_V_per_m2": 2.85, "asymmetry": 0.04, "isotope": "2H", "quadrupole_coupling_size_MHz": 0.197, "highest_NQR_line_MHz": 0.149}, "H14": {"Vzz_1e21_V_per_m2": 2.92, "asymmetry": 0.08, "isotope": "2H", "quadrupole_coupling_size_MHz": 0.202, "highest_NQR_line_MHz": 0.155}, "Mn": {"Vzz_1e21_V_per_m2": 4.03, "asymmetry": 0.25, "Vzz_axis": "at 36° to its shortest bond (to C)", "isotope": "55Mn", "quadrupole_coupling_size_MHz": 32.2, "highest_NQR_line_MHz": 9.53}, "C1": {"Vzz_1e21_V_per_m2": -0.81, "asymmetry": 0.92}, "C2": {"Vzz_1e21_V_per_m2": 2.51, "asymmetry": 0.43}, "C3": {"Vzz_1e21_V_per_m2": -1.85, "asymmetry": 0.12}, "C4": {"Vzz_1e21_V_per_m2": -2.0, "asymmetry": 0.64}, "C5": {"Vzz_1e21_V_per_m2": 3.57, "asymmetry": 0.35}, "C6": {"Vzz_1e21_V_per_m2": -1.53, "asymmetry": 0.26}, "C7": {"Vzz_1e21_V_per_m2": -6.6, "asymmetry": 0.02}, "C8": {"Vzz_1e21_V_per_m2": -3.06, "asymmetry": 0.84}, "C9": {"Vzz_1e21_V_per_m2": 1.24, "asymmetry": 0.74}, "C10": {"Vzz_1e21_V_per_m2": 1.61, "asymmetry": 0.38}, "C11": {"Vzz_1e21_V_per_m2": -6.64, "asymmetry": 0.02}, "C12": {"Vzz_1e21_V_per_m2": 3.2, "asymmetry": 0.23}, "C13": {"Vzz_1e21_V_per_m2": -6.38, "asymmetry": 0.03}, "C14": {"Vzz_1e21_V_per_m2": 3.54, "asymmetry": 0.22}, "C15": {"Vzz_1e21_V_per_m2": 1.71, "asymmetry": 0.48}, "C16": {"Vzz_1e21_V_per_m2": 0.68, "asymmetry": 0.31}, "O1": {"Vzz_1e21_V_per_m2": 13.0, "asymmetry": 0.88, "isotope": "17O", "quadrupole_coupling_size_MHz": 8.03, "highest_NQR_line_MHz": 2.17}, "O2": {"Vzz_1e21_V_per_m2": -0.52, "asymmetry": 0.67, "isotope": "17O", "quadrupole_coupling_size_MHz": 0.324, "highest_NQR_line_MHz": 0.091}, "O3": {"Vzz_1e21_V_per_m2": -0.84, "asymmetry": 0.68, "isotope": "17O", "quadrupole_coupling_size_MHz": 0.521, "highest_NQR_line_MHz": 0.145}, "O4": {"Vzz_1e21_V_per_m2": -0.24, "asymmetry": 0.08, "isotope": "17O", "quadrupole_coupling_size_MHz": 0.148, "highest_NQR_line_MHz": 0.044}}}, "ground_state": {"method": "r²SCAN+rVV10", "program": "dft", "energy_above_hull_meV_per_atom": 228, "magnetic_order": "none"}, "notes_on_the_results": {"notes": ["By Löwdin's projections, Mn's d orbitals hold 5.84 electrons, and dxy + dx²−y² − (dxz + dyz)/2 − dz² is +0.16, with z along the axis of Vzz. These counts move charge from anions to cations, so they compare only between sites with like neighbours, and to about 0.03 electron. A positive imbalance makes Vzz more positive, but uneven p orbitals, which aren't counted, often outweigh it.", "Where the asymmetry is near 1, Vzz's sign and axis say little.", "The remaining notes are on the crystal's structure and ground state.", "Its volume ends 6% smaller than in the measured structure from which it began. The calculation leaves out thermal and zero-point expansion."]}, "run_times": {"this_property": ["r²SCAN+rVV10 single point with electric field gradients (76 atoms, 72 k-points): 44 s on 16 vCPUs (AMD EPYC).", "r²SCAN+rVV10 single point (76 atoms, 72 k-points): 1.7 min on 16 vCPUs (Intel Xeon).", "Together these used 39 vCPU-minutes."]}}